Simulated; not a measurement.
{"fragment": "CHCCHCCHO", "formula": "C5H3O", "face": "Rh(100)", "about": "Part of a network of reactions for the thermal atomic layer deposition of Rh on itself. The slab was cut from the crystal at rev-vdW-DF2's lattice (a = 3.811 Å), and is 7.6 Å thick, with its lowest 60% of atoms held. In rev-vdW-DF2 its surface energy is 14% above that of the lowest face that was tried, (111). In rev-vdW-DF2's tests of this slab with Cl, CO and an adatom, a finer k-mesh than the energies' moved an energy of adsorption by up to 0.01 eV (0.6%), a wider cell (where the site was the same) by 0.007 eV (0.4%), and more held layers by 0.02 eV (1.1%), where the percentages are of those energies' mean size.", "method": "Plane-wave PAW DFT. rev-vdW-DF2 made the structures and vibrations, from starts that learned potentials proposed, and r²SCAN+rVV10, optB88-vdW and RPBE are single points on those structures. optB88-vdW is close kin to rev-vdW-DF2, so their agreement shows little, and RPBE has no dispersion, so it binds large fragments too weakly. A star marks what is adsorbed. Each fragment is alone in its cell on a clean face, where a film that grows is crowded and rough. Energies are electronic, with no zero-point energy unless they say so. The slab is Rh80, with its lowest 48 atoms held, in a cell of 1.16 nm² by 25 Å, with a dipole correction. Its k-mesh is 2×2 shifted for structures and 3×3 for energies, which are extrapolated from a Gaussian smearing of 0.2 eV. Each energy had a search for lower electronic states. rev-vdW-DF2's also tested for a magnet, and the other methods have spin only where it found one. Free molecules and solids were relaxed in rev-vdW-DF2 too, in cells and meshes of their own, and each method has one cutoff for them and the slab. Atoms count as bonded within 1.22 times the sum of their covalent radii plus 0.1 Å, and hollows of different stacking aren't told apart. Wavenumbers are with the slab held still, so by the reduced mass the stretch of a bond to one of its atoms is too low, by up to about half where that atom is much the lighter.", "search": "The learned potential PET-MAD relaxed 112 starts, which were made by docking it at random sites. It then tried 96 changes to the lowest. Another learned potential relaxed 144 more starts. DFT relaxed 4 of the proposed structures.", "known_errors": ["Against 9 binding energies of H, O and small molecules on Ru, Rh and Ir, derived from measurements, the mean absolute error was 0.33 eV (29% of the mean size) in rev-vdW-DF2, 0.49 (43%) in r²SCAN+rVV10, 0.33 (29%) in optB88-vdW and 0.29 (25%) in RPBE. In rev-vdW-DF2, all of them were too strong. RPBE's error is mostly that of NH₃ and two alkanes, which it binds too weakly or not at all. In rev-vdW-DF2, 7 differences between them of over 0.2 eV (0.61 on average) were 25% off, and 100% had the right sign. So rev-vdW-DF2 missed our pass mark (0.2 eV and 25%, with differences under 50% off and 85% right in sign). Trends between faces are barely tested. No measured case had a halogen, a precursor or a large ligand, or was on Mo or a compound.", "A random 75 early fragments were searched again, about three times as hard and from another seed. In rev-vdW-DF2 that found a state over 0.1 eV lower (3% of a mean formation energy) in 6 of them, by at most 0.8 eV. The larger ones among them had had about 50 to 65 starts on PET-MAD, where later ones have 112."], "first_starts_that_became_something_else_on_PET-MAD": {"CCCHCCHO* + H*": 3, "CHCCHCCO* + H*": 2, "cyclo[C(CHO)CHCCH]*": 1, "cyclo[CCH(O)CHCCH]*": 1}, "formation_energy_eV": {"reaction": "5 CH4(g) + H2O(g) → CHCCHCCHO* + 9.5 H2(g)", "rev-vdW-DF2": 4.68, "r²SCAN+rVV10": 5.07, "optB88-vdW": 4.77, "RPBE": 6.96, "range": "2.28 eV, 42% of their mean size (0.39 eV without RPBE)", "signs": "agree"}, "in_rev-vdW-DF2": {"bonded": "C to 2 Rh (×3); C to 1 Rh (×2); O to 2 Rh", "bonds_to_the_slab_Å": {"C1–Rh(s)": [2.12, 2.13], "C3–Rh(s)": [1.98, 2.07], "C4–Rh(s)": [2.31], "C6–Rh(s)": [2.03, 2.11], "C7–Rh(s)": [2.2], "O9–Rh(s)": [2.16, 2.24]}, "own_bonds_Å": {"C1–H2": 1.1, "C1–C3": 1.43, "C3–C4": 1.44, "C4–H5": 1.1, "C4–C6": 1.47, "C6–C7": 1.44, "C7–H8": 1.1, "C7–O9": 1.35}, "bader_charge_e": -0.96, "bader_charges_e": {"C1": -0.22, "H2": 0.07, "C3": -0.23, "C4": -0.04, "H5": 0.06, "C6": -0.19, "C7": 0.52, "H8": 0.06, "O9": -1.0}, "work_function_eV": {"clean": 5.37, "with_it": 4.92}, "d_band_centre_of_the_bonded_atoms_when_clean_eV": -1.69, "largest_move_of_a_slab_atom_Å": 0.14, "wavenumbers_cm-1": "160 201 268 287 297 385 396 412 442 458 503 549 606 673 798 826 933 1014 1061 1071 1159 1233 1312 1343 2936 2959 2981", "poses_and_their_eV_above_it_on_the_structures_mesh": [["C to 2 Rh (×3); C to 1 Rh (×2); O to 2 Rh", 0.0], ["C to 2 Rh (×3); C to 1 Rh (×2); O to 2 Rh", 0.22], ["C to 2 Rh (×4); C to 1 Rh; O to 2 Rh", 0.38]], "structure_Å": "C1 0.00 0.00 1.49; H2 -0.03 -0.50 2.48; C3 0.10 1.43 1.39; C4 -0.45 2.64 1.94; H5 -1.12 2.59 2.81; C6 0.04 3.96 1.50; C7 -0.59 5.18 1.94; H8 -1.34 5.18 2.75; O9 -0.12 6.43 1.67; Rh(s) 1.30 -0.96 0.11; Rh(s) -1.32 -0.94 0.11; Rh(s) 1.46 1.67 -0.03; Rh(s) -1.46 1.74 0.07; Rh(s) 1.39 4.30 0.04; Rh(s) -1.44 4.41 0.06; Rh(s) 1.36 7.02 0.10; Rh(s) -1.41 7.09 0.08"}, "run_times": ["a search for a fragment's poses with the learned potential PET-MAD (89 atoms): 691 s on 16 vCPUs (AMD EPYC).", "relaxations with a learned potential, and not DFT (89 atoms): 18 s on one shared H100.", "rev-vdW-DF2 relaxation of a slab, 5 runs (80 to 89 atoms): 67 to 765 s each on 16 vCPUs (Intel Xeon).", "rev-vdW-DF2 single point on a slab, with a search for lower electronic states, 3 runs (80 to 89 atoms): 36 to 1,209 s each on 16 vCPUs (AMD EPYC, Intel Xeon).", "r²SCAN+rVV10 single point on a slab, with a search for lower electronic states, 2 runs (80 to 89 atoms): 157 to 166 s each on 16 vCPUs (AMD EPYC).", "optB88-vdW single point on a slab, with a search for lower electronic states, 2 runs (80 to 89 atoms): 100 to 129 s each on 16 vCPUs (Intel Xeon).", "RPBE single point on a slab, with a search for lower electronic states, 2 runs (80 to 89 atoms): 105 to 153 s each on 16 vCPUs (Intel Xeon).", "rev-vdW-DF2 force constants of an adsorbate by finite differences in the DFT code, 2 runs (89 atoms): 855 to 978 s each on 16 vCPUs (AMD EPYC, Intel Xeon)."]}